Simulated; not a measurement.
{"formula": "RbFeBr4", "space_group": "P2_1/m", "property": "electric field gradients and quadrupole couplings", "method": {"name": "r²SCAN+U+rVV10 (U = 2.5 eV on Fe)", "program": "dft", "known_error": "In our tests on 74 crystals, none a known magnet or with a U, 83 quadrupole couplings lay typically 10% from the measured ones, but small ones can be far off, and in four salts with nearly degenerate d orbitals Fe's Mössbauer splittings were mostly 1.6 to 3 times too large."}, "notes": ["The gradients are for atoms at rest. Vzz is the tensor's principal value of largest size. A coupling is the size of eQVzz/h, for the isotope's tabulated quadrupole moment Q (Stone, IAEA, INDC(NDS)-0833, 2021). A site's number counts its element's sites in the structure's order.", "The gradients are those of the magnetic state, whose order, uneven filling of the orbitals or slight distortion can give a site a gradient or an asymmetry that the structure's symmetry forbids. Where it makes a site's atoms differ, the largest is given. An NQR line leaves out the hyperfine field of that order, which would split it.", "The remaining notes are on the crystal's structure and ground state.", "In our tests on five chlorides and bromides, the gap in r²SCAN with a U was up to 1.5 eV too narrow.", "r²SCAN+U+rVV10 can choose the wrong magnetic order, or give one to a crystal that really has none."], "caution": "Some of these results are doubtful; see the notes after them.", "structure": {"cell": {"a": 6.681, "b": 9.994, "c": 6.736, "beta": 99.4}, "sites": [["Rb", "2e", 0.0801, 0.25, 0.217], ["Fe", "2e", 0.5763, 0.25, 0.7162], ["Br", "2e", 0.2257, 0.25, 0.734], ["Br", "2e", 0.6098, 0.25, 0.3738], ["Br", "4f", 0.267, 0.5611, 0.1181]], "relaxed_in": "r²SCAN+U+rVV10 (U = 2.5 eV on Fe)", "starting_structure": "a calculated one from the Alexandria database"}, "values": {"sites": {"Rb": {"Vzz_1e21_V_per_m2": -1.15, "asymmetry": 0.81, "isotope": "87Rb", "quadrupole_coupling_size_MHz": 3.72, "highest_NQR_line_MHz": 2.05}, "Fe": {"Vzz_1e21_V_per_m2": -0.49, "asymmetry": 0.93}, "Br1": {"Vzz_1e21_V_per_m2": 21.1, "asymmetry": 0.2, "Vzz_axis": "along a (towards a neighbouring Fe)", "isotope": "79Br", "quadrupole_coupling_size_MHz": 158, "highest_NQR_line_MHz": 79.4}, "Br2": {"Vzz_1e21_V_per_m2": 21.5, "asymmetry": 0.22, "Vzz_axis": "towards a neighbouring Fe", "isotope": "79Br", "quadrupole_coupling_size_MHz": 160, "highest_NQR_line_MHz": 80.8}, "Br3": {"Vzz_1e21_V_per_m2": 22.1, "asymmetry": 0.1, "Vzz_axis": "towards a neighbouring Fe", "isotope": "79Br", "quadrupole_coupling_size_MHz": 165, "highest_NQR_line_MHz": 82.5}}}, "ground_state": {"method": "r²SCAN+U+rVV10", "program": "dft", "energy_above_hull_meV_per_atom": 24, "magnetic_order": "antiferromagnetic"}, "notes_on_the_results": {"notes": ["By Löwdin's projections, Br1's p orbital along the axis of Vzz holds 1.73 electrons, and the two across it 1.91 each on average; Br2's p orbital along the axis of Vzz holds 1.72 electrons, and the two across it 1.91 each on average; Br3's p orbital along the axis of Vzz holds 1.72 electrons, and the two across it 1.91 each on average. These counts move charge from anions to cations, so they compare only between sites with like neighbours, and to about 0.03 electron. In our tests an imbalance of under 0.2 electron followed the gradient poorly.", "Where the asymmetry is near 1, Vzz's sign and axis say little.", "The remaining notes are on the crystal's structure and ground state.", "The crystal's relaxation moved far from the starting structure.", "Another structure of this formula, one from our own calculations in space group P2_1/c, lies 15 meV per atom below the crystal."]}, "run_times": {"this_property": ["r²SCAN+U+rVV10 single point with electric field gradients (12 atoms, 90 k-points, spin-polarised): 28 s on 16 vCPUs (AMD EPYC).", "r²SCAN+U+rVV10 single point (12 atoms, 90 k-points, spin-polarised): 34 s on 16 vCPUs (AMD EPYC).", "Together these used 17 vCPU-minutes."]}}